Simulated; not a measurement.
{"material": "amorphous Si₅₃B₄₇ oxynitride with 46% N", "nominal_atomic_percent": {"B": 19.3, "N": 27.11, "O": 31.82, "Si": 21.77}, "how_its_cells_were_made": "The learned potential PET-MAD-S 1.6 cooled 6 melts of about 101 atoms (starting temperature 3700 to 4500 K) at 100 to 120 K/ps, with its pressure corrected to DFT's, to 45% of their starting temperature, and then to 300 K in a few ps. VASP, in r²SCAN+rVV10 without spin, then relaxed each glass's atoms and volume at 0 K. Springs kept the hot anions from pairing. So fast a quench leaves more disorder than a real glass has, and the composition may really crystallise or unmix.", "caution": "Some of these results are doubtful; see the notes after them.", "cell": "Number 4 of 6. One cell's values scatter about the glass's.", "atoms_in_the_cell": {"B": 19, "N": 27, "O": 32, "Si": 22}, "structure": {"method": "A learned potential's quench, last relaxed in r²SCAN+rVV10 by our DFT code.", "cubic_cell_side_angstrom": 10.565, "positions_angstrom": {"B": [[5.92, 8.4, 0.88], [2.76, 4.41, 7.05], [5.98, 8.69, 8.99], [2.63, 5.89, 9.27], [9.17, 4.39, 4.26], [0.07, 10.51, 9.41], [2.51, 7.07, 0.98], [6.63, 4.45, 3.7], [10.51, 8.26, 6.4], [6.02, 6.78, 2.67], [6.5, 5.85, 7.09], [3.77, 6.23, 3.06], [8.98, 3.23, 10.16], [7.66, 7.15, 9.11], [7.51, 1.01, 6.31], [7.97, 7.09, 1.0], [8.16, 8.22, 5.51], [2.9, 9.35, 0.54], [1.32, 6.11, 6.31]], "N": [[2.29, 8.56, 1.42], [2.99, 4.82, 8.46], [3.78, 5.36, 4.19], [2.58, 6.83, 6.21], [10.39, 2.33, 1.93], [1.43, 4.63, 6.5], [1.74, 0.55, 3.01], [6.69, 7.41, 1.6], [8.14, 2.2, 6.78], [7.52, 8.59, 8.94], [3.93, 4.14, 6.29], [2.41, 6.79, 10.17], [1.37, 0.09, 8.79], [2.85, 6.05, 1.96], [3.55, 10.34, 10.48], [4.51, 1.37, 2.08], [10.21, 2.61, 9.65], [9.63, 0.06, 8.3], [1.04, 9.29, 6.39], [5.38, 6.59, 6.54], [0.23, 1.92, 6.98], [7.94, 2.62, 9.41], [7.82, 3.89, 4.23], [5.16, 9.04, 7.97], [5.52, 3.49, 3.64], [9.09, 8.64, 6.54], [9.59, 4.23, 5.64]], "O": [[7.3, 6.27, 8.12], [0.84, 2.66, 4.49], [8.06, 9.66, 2.94], [5.5, 8.16, 10.19], [3.49, 2.16, 4.49], [8.73, 7.65, 4.37], [8.91, 4.11, 0.66], [3.32, 2.1, 8.83], [5.42, 3.53, 9.15], [6.62, 5.74, 3.31], [8.1, 6.63, 10.29], [0.18, 6.9, 6.31], [6.26, 3.24, 1.03], [0.01, 9.05, 2.91], [10.36, 0.13, 0.17], [6.82, 8.47, 5.6], [7.23, 1.48, 2.54], [9.56, 0.89, 4.0], [7.28, 0.04, 7.24], [6.85, 4.63, 6.58], [2.57, 3.25, 2.52], [9.09, 7.36, 1.74], [7.18, 0.74, 5.0], [5.63, 9.59, 1.48], [0.89, 4.59, 1.0], [3.46, 3.96, 0.28], [9.91, 4.76, 3.16], [4.73, 7.21, 2.94], [4.1, 8.91, 5.63], [5.84, 1.09, 10.26], [2.21, 8.53, 4.08], [1.88, 1.68, 0.33]], "Si": [[2.53, 8.48, 5.68], [3.83, 3.59, 9.32], [4.02, 5.88, 5.82], [8.32, 9.52, 7.8], [0.59, 0.26, 7.23], [8.0, 0.56, 3.62], [8.0, 3.68, 5.95], [2.44, 4.45, 1.44], [10.12, 4.02, 1.74], [3.07, 1.73, 2.96], [4.09, 3.69, 4.59], [5.89, 2.4, 2.39], [9.09, 8.41, 2.99], [6.4, 2.63, 10.08], [2.57, 0.94, 9.63], [1.57, 9.36, 2.88], [5.4, 8.37, 6.51], [9.22, 1.95, 8.23], [0.32, 1.58, 3.39], [0.43, 3.32, 5.95], [4.95, 0.32, 0.8], [0.26, 1.72, 0.4]]}}, "density": {"method": "The volume that VASP's r²SCAN+rVV10 gave after the learned potential's quench.", "known_error": "It was 4% from the measured density (root mean square) in 45 oxide glasses and dense films.", "g_per_cm3": 2.41}, "thermal_conductivity": {"method": "Calculated by the harmonic theory of Allen and Feldman, in r²SCAN+rVV10 without spin, by our plane-wave PAW DFT code. That relaxed the cell's atoms again at its volume, to 0.003 eV/Å, and found its force constants by perturbation theory, at 500 eV and Γ. They were interpolated to 4×4×4 wavevectors, with the long-ranged forces of the Born charges. A mode's diffusivity sums its couplings to the others by the heat flux, and we gave that sum's delta function a Gaussian's standard deviation of 1.9 meV, which is four spacings of the lower half of the modes. The modes have Bose–Einstein statistics, and the structure is frozen at every temperature. Anharmonicity, the long free paths of sound waves, any electrons' heat and a film's interfaces are left out.", "known_error": "It usually reads low, and it failed its check on films. For about 55 bulk oxide glasses at room temperature, it gave a median 0.8 of the measured value, and 0.65 to 1.1 for eight in ten. About a quarter of those were measured as diffusivities, which we multiplied by our own heat capacities. For 19 oxide and nitride films the median was 0.8 too, but that range was 0.5 to 1.6, and it predicted the changes between one laboratory's films no better than assuming none. In–Zn and In–Ga–Zn oxides read 0.45 to 0.75, and no oxide of Hf or Zr could be checked. Other temperatures are nearly unchecked, and the cold values can be much lower still, as Si₃N₄'s was at 100 K.", "at_300_k_w_per_m_k": 0.928, "along_x_y_and_z_at_300_k_w_per_m_k": [1.01, 0.834, 0.943], "by_temperature_w_per_m_k": {"100 K": 0.38, "150 K": 0.575, "200 K": 0.724, "250 K": 0.839, "300 K": 0.928, "400 K": 1.06, "500 K": 1.14, "600 K": 1.2}}, "dielectric_response": {"method": "Perturbation theory in r²SCAN+rVV10 by our DFT code, on a shifted 2×2×2 mesh, with the ions' part from the harmonic modes at Γ. One soft mode can dominate that part in a cell.", "known_error": "These weren't themselves checked against measurements. In 356 oxide cells both constants were a median 2% above those of a method in VASP, whose static constant erred by about 25% against measured oxides. That one was 1.6 to 1.8 times too high for five of nine films with much La or Zr, and only 0.4 to 0.6 of the four highest measured constants, those of Nb₂O₅, SrTa₂O₆, LaLuO₃ and a bismuth borate.", "electronic_dielectric_constant": 2.92, "static_dielectric_constant": 5.23, "mean_born_charges_e": {"B": 2.1, "N": -2.06, "O": -1.74, "Si": 3.25}}, "notes_on_the_results": {"caution": ["In this cell, as last relaxed in r²SCAN+rVV10 by our DFT code, boron has only two neighbours within 2 Å at 2 of 19 sites. The learned potential's fast quench often leaves such atoms, which a real glass needn't have. In r²SCAN+rVV10, cells with them typically have a harmonic mode at 1,800 to 2,100 cm⁻¹, which cells without them lack."]}, "run_times": ["r²SCAN+rVV10 relaxation, perturbation theory with a field and Allen–Feldman sums in our DFT code (100 atoms): 360 s on 16 vCPUs (AMD EPYC)."]}